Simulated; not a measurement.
{"defect": "a vacancy of O", "place": "5.7 Å from the electrode's outer plane at interface 1, in the amorphous SiO₂", "stack": "amorphous SiO₂ between W(110) electrodes with 1.8 more O per nm²", "series": ["A vacancy of O, in a stack of amorphous SiO₂ between W(110) electrodes with 1.8 more O per nm², by its depth"], "model": "The clean cell has 210 atoms and an area of 114 Å², with sides of 10.4 and 11.0 Å. It repeats the electrode and the oxide with no vacuum, so it's a shorted capacitor with two interfaces, whose outer planes of metal are 19.6 Å apart. The electrode is 5 atomic planes of bcc W(110). It has r²SCAN's lattice. The oxide has 2 O atoms beyond its formula for each interface. The learned potential PET-MAD melted the oxide and cooled it over 19 ps to its bulk's density, with springs that kept the electrode whole, the silica fully bonded and the layers from mixing. r²SCAN took the lowest of 2 such stacks, tried 28 local disturbances on it (none of the last round lowered it by over 0.06 eV), and relaxed its atoms and period. It is one model, and a real interface has many structures. A barrier comes from a straight line through the oxide's inner potentials, extended towards the metal, though in a glass they can bend. ", "method": "Plane-wave PAW DFT, with waves that fade out about a cutoff of 510 eV and end at 561, a shifted 2×2×1 k-mesh and 0.2 eV of Gaussian smearing, extrapolated to none. The meta-GGA r²SCAN and the screened hybrid HSE06 each relaxed all the atoms, and the meta-GGA LAK is a single point on r²SCAN's structures. Each functional's last run had a search for lower electronic states, and a free spin unless a note says otherwise. A hybrid gives the oxide the widest gap of these, and is the least suited to the metal. The learned potential PET-MAD relaxed 15 starts at this site. r²SCAN relaxed 4 of the resulting forms and the unrelaxed site, and then the lowest with its ions moved as for a higher and a lower charge. HSE06 began from r²SCAN's lowest, from any near rival of another charge, from the unrelaxed site, and with those moves if a level lay near the Fermi level. Before r²SCAN's lowest form was chosen, another learned potential relaxed 64 distortions of the best so far, which gave no new form to try. The lattice is the clean stack's. Every formation energy includes r²SCAN's step to a 4×4×1 mesh, which is +0.01 eV. The oxide's band edges are its bulk's in the same functional, lined up by the potential at its inner atoms. A glass's lie in the tails of its bands. The cell is neutral, so any charge on the defect comes from the electrodes, whose Fermi level sets it. Every value is for this cell's 8.8 × 10¹³ defects per cm², with no correction to a lone defect. Inside the oxide that density favours smaller charges, lowers a positive defect's levels and raises a negative one's. No value has vibrations or temperature.", "known_errors": "Against 10 measured barriers for electrons, in stacks with stoichiometric interfaces, HSE06 was 1.34 eV off on average (42% of their size), mostly too low. That failed our check, as it did no better between like cases than predicting no change. Against 8 measured barriers for electrons, in stacks with oxidised interfaces, HSE06 was 0.80 eV off on average (25% of their size), mostly too low. That failed our check, as it did no better between like cases than predicting no change. A defect's shift of the barrier had the measured sign in 9 of 9 cases in HSE06, as a median over sites, though 7 of those medians were under 0.1 eV. No formation energy or size of a shift was checked. Where this model's barriers differ from a real gate's, a defect inside the oxide can take another charge there, and its energy differs by about its charge times that. In r²SCAN, doubling the cell's area (at one k-point) lowered the formation energies of charged defects inside the oxide by 0.07 to 0.21 eV in HfO₂ (four cases, averaging 3.5% of their mean size) and by 0.4 to 0.5 eV in SiO₂ (three, 23%). It moved two in amorphous Al₂O₃ by −0.1 and +0.7 eV, the second of which had rebuilt the small cell's glass, and two at an interface by up to 0.06 eV. A harder search, from other random starts, agreed within 0.02 eV in 22 of 23 sampled cases, and lowered one O vacancy in a glass by 1.4 eV (23%). Both used only PET-MAD. Further starts from another learned potential lowered 5 of 50 cases by over 0.1 eV, by a median of 0.4 eV (19%) and up to 4.8, and the method says whether this case had those. No search annealed, so a lower form can still be missed, above all in a glass.", "conventions": "A formation energy exchanges atoms with O₂ molecules. Edges and peaks count from the Fermi level, and the near atoms' places from the defect, with z rising through the oxide from interface 1 to 2. The barrier runs from the Fermi level to the oxide's conduction edge, and HSE06's is for its own relaxed stack. The bands' shift fades towards a far electrode because the two are shorted. A peak is one in the density of Kohn–Sham states on the oxide's atoms near the defect, between −5 and +2.8 eV, and isn't a charge transition level. An orbital of both spins that lay wholly on those atoms would count as two states. The defect's charge state counts from the clean site, and is inferred from the count of electrons, the spin and the electrode's gain of Bader electrons, where those agree. Other charge states are given if they were found within 0.7 eV in r²SCAN, or 0.35 in HSE06. The electrode's gain is a tenth to four fifths of the charge, since the oxide's polarisation offsets part of it, and its outer layer can take part. The energy of moving this site's O atom elsewhere is the vacancy's formation energy plus that of the O in its new place, in a separate cell with r²SCAN's structure, so the two don't interact. A negative scavenging energy means that the electrode's interior would take it. An O that is added at the interface often takes another's site and pushes that one along it or into the oxide, so its energy depends on this model's structure.", "the_site_in_the_clean_stack_in_r²SCAN": [{"atom": "O174", "bonds_angstrom": ["Si 1.62", "Si 1.62"], "bader_charge": -1.68}], "formation_energy_eV": {"HSE06": 5.22, "LAK": 5.26, "r²SCAN": 5.39}, "inferred_charge_state": {"HSE06": "0", "LAK": "0", "r²SCAN": "0"}, "scavenging_energies_eV": {"between the electrode's inner atoms": {"HSE06": 6.08, "LAK": 5.97, "r²SCAN": 5.8}}, "moving_its_O_to_the_nearer_interface_eV": {"HSE06": 1.21, "LAK": 1.14, "r²SCAN": 1.15}, "electron_barrier_of_the_clean_interface_eV": {"HSE06": 2.77, "LAK": 2.27, "r²SCAN": 2.51}, "agreement_of_the_functionals": {"formation_energy": "the same sign in all, with a spread of 0.17 eV, or 3% of its mean size"}, "relaxed_structure": {"HSE06": {"bonds_angstrom": {"Si121": {"O144": 1.6, "O147": 1.6, "O85": 1.62, "Si206": 2.35}, "Si206": {"O131": 1.59, "O207": 1.62, "O145": 1.63, "Si121": 2.35}}, "distances_across_the_vacancy_angstrom": {"Si121–Si206": {"now": 2.35, "clean": 2.9}}, "new_bonds_between_host_atoms_angstrom": {"Si121–Si206": 2.35}, "largest_move_of_a_host_atom_angstrom": {"within 5 Å": 0.63, "beyond": 0.33}, "near_atoms_angstrom": {"Si206": [-0.92, 0.88, -0.27], "Si121": [0.45, -0.03, 1.41], "O131": [-1.89, -0.19, -0.96], "O207": [-0.28, 1.74, -1.5], "O144": [1.75, -0.93, 1.19], "O85": [-0.53, -0.84, 2.41], "O145": [-1.85, 1.84, 0.66], "O147": [0.94, 1.26, 2.22], "O204": [-0.02, -2.24, -2.58], "Si101": [-2.99, -1.13, -1.63], "Si197": [0.48, 2.68, -2.54], "Si149": [3.19, -1.6, 1.4], "O90": [3.42, 0.4, -1.75], "Si103": [0.89, 2.8, 2.61], "Si113": [-0.87, -1.24, -3.66], "O108": [2.05, 2.6, -2.19], "O93": [-2.96, -2.52, -0.85]}}, "r²SCAN": {"bonds_angstrom": {"Si121": {"O144": 1.6, "O147": 1.6, "O85": 1.62, "Si206": 2.35}, "Si206": {"O131": 1.6, "O207": 1.63, "O145": 1.63, "Si121": 2.35}}, "distances_across_the_vacancy_angstrom": {"Si121–Si206": {"now": 2.35, "clean": 2.9}}, "new_bonds_between_host_atoms_angstrom": {"Si121–Si206": 2.35}, "largest_move_of_a_host_atom_angstrom": {"within 5 Å": 0.68, "beyond": 0.32}}}, "electrons": {"HSE06": {"oxide_edges_nearest_the_defect_in_the_clean_stack_eV": {"valence": -4.68, "conduction": 2.79}, "those_edges_as_the_layer_of_defects_shifts_them_eV": {"valence": -4.65, "conduction": 2.82}, "peaks_that_it_adds_in_that_gap": [{"eV": -3.85, "state": "filled", "states_on_the_near_atoms": 1.8, "mostly_on": ["Si121", "Si206", "O147", "O145"]}], "bader_electrons_gained_by_the_electrode": 0.01, "bader_charges": {"Si121": 2.54, "Si206": 2.53}, "their_changes_from_the_clean_stack": {"Si121": -0.82, "Si206": -0.82}, "spin_on_the_near_atoms_muB": 0.0, "shift_of_the_oxide's_bands_eV_by_distance_from_that_interface": {"4 Å": 0.0, "8 Å": 0.03, "11 Å": 0.02, "13 Å": 0.02, "16 Å": 0.01}}, "LAK": {"oxide_edges_nearest_the_defect_in_the_clean_stack_eV": {"valence": -3.93, "conduction": 2.29}, "those_edges_as_the_layer_of_defects_shifts_them_eV": {"valence": -3.91, "conduction": 2.31}, "peaks_that_it_adds_in_that_gap": [{"eV": -3.38, "state": "filled", "states_on_the_near_atoms": 1.8, "mostly_on": ["Si121", "Si206", "O147", "O145"]}], "bader_electrons_gained_by_the_electrode": 0.02, "bader_charges": {"Si121": 2.57, "Si206": 2.55}, "their_changes_from_the_clean_stack": {"Si121": -0.84, "Si206": -0.85}, "spin_on_the_near_atoms_muB": 0.0, "shift_of_the_oxide's_bands_eV_by_distance_from_that_interface": {"4 Å": 0.01, "8 Å": 0.03, "11 Å": 0.02, "13 Å": 0.02, "16 Å": 0.01}}, "r²SCAN": {"oxide_edges_nearest_the_defect_in_the_clean_stack_eV": {"valence": -3.84, "conduction": 2.52}, "those_edges_as_the_layer_of_defects_shifts_them_eV": {"valence": -3.82, "conduction": 2.55}, "peaks_that_it_adds_in_that_gap": [{"eV": -3.25, "state": "filled", "states_on_the_near_atoms": 1.8, "mostly_on": ["Si121", "Si206", "O147", "O145"]}], "bader_electrons_gained_by_the_electrode": 0.01, "bader_charges": {"Si121": 2.55, "Si206": 2.53}, "their_changes_from_the_clean_stack": {"Si121": -0.83, "Si206": -0.83}, "spin_on_the_near_atoms_muB": 0.0, "shift_of_the_oxide's_bands_eV_by_distance_from_that_interface": {"4 Å": 0.01, "8 Å": 0.02, "11 Å": 0.02, "13 Å": 0.02, "16 Å": 0.01}}}, "run_times": ["search of the defect's forms with the learned potential PET-MAD, 3 runs (209 to 211 atoms): 185 to 229 s each on 16 vCPUs (Intel Xeon).", "relaxation with r²SCAN, 18 runs (210 to 211 atoms): 64 to 659 s each on 16 vCPUs (AMD EPYC, Intel Xeon).", "single point with r²SCAN, 8 runs (209 to 211 atoms): 150 to 569 s each on 32 vCPUs (AMD EPYC, Intel Xeon).", "relaxation with r²SCAN, 7 runs (209 atoms): 349 to 1,012 s each on 32 vCPUs (AMD EPYC, Intel Xeon).", "relaxations with a learned potential, and not DFT, 3 runs (209 to 211 atoms): 10 to 12 s each on one shared H100.", "single point with HSE06, 5 runs (209 to 211 atoms): 118 to 160 s each on one H200.", "relaxation with HSE06, 4 runs (209 to 210 atoms): 32 to 51 s each on one H200.", "single point with LAK, 4 runs (209 to 211 atoms): 445 to 1,123 s each on 32 vCPUs (AMD EPYC, Intel Xeon).", "survey of an interstitial's places with the learned potential PET-MAD, 2 runs (211 atoms): 94 to 129 s each on 16 vCPUs (Intel Xeon).", "single point with PBEsol, 3 runs (210 to 211 atoms): 182 to 289 s each on 32 vCPUs (AMD EPYC)."]}